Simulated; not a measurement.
{"formula": "Pd4AuBi2", "space_group": "C2/m", "property": "Mössbauer parameters", "of": {"nucleus": "197Au"}, "method": {"name": "r²SCAN", "program": "dft", "known_error": "Those of linear gold(I) were 11 to 38% too small, and those of square-planar gold(III) up to 1.9 mm/s off, most of all where the measured one is near zero."}, "notes": ["Spin–orbit coupling is left out, which can move the gradients at and beside Au and Bi. In our tests it moved some heavy elements' by next to nothing, and Bi's in Bi₂Se₃ by over half.", "Where the asymmetry is near 1, the signs and Vzz's axis say little."], "values": {"sites": {"Au": {"isomer_shift_mm_per_s": null, "quadrupole_splitting_mm_per_s": 1.2, "Vzz_1e21_V_per_m2": 10.0, "asymmetry": 0.92, "Vzz_axis": "at 34° to its shortest bond (to Pd)"}}}, "structure": {"cell": {"a": 14.279, "b": 6.17, "c": 6.777, "beta": 117.71}, "sites": [["Pd", "4g", 0, 0.2428, 0], ["Pd", "4i", 0.1282, 0, 0.849], ["Pd", "8j", 0.2326, 0.2419, 0.2596], ["Au", "4i", 0.3927, 0, 0.6094], ["Bi", "4i", 0.1019, 0, 0.4032], ["Bi", "4i", 0.3672, 0, 0.1312]], "relaxed_in": "r²SCAN", "starting_structure": "a calculated one, made by putting other elements into a structure from the Materials Project or the Crystallography Open Database and relaxing it with the learned potential PET-OMat"}, "ground_state": {"method": "r²SCAN", "program": "dft", "energy_above_hull_meV_per_atom": 23, "magnetic_order": "none"}, "notes_on_the_results": {"notes": ["The parameters are for atoms at rest. Velocities are for the γ ray of 77.3 keV. The splitting has the sign of eQVzz, for the ground level's tabulated quadrupole moment Q of +547 mb (Stone, IAEA, INDC(NDS)-0833, 2021).", "At Au the isomer shift comes out as +1.37 mm/s.", "By Löwdin's projections in the DFT code, Au's d orbitals hold 9.75 electrons, and dxy + dx²−y² − (dxz + dyz)/2 − dz² is −0.02, with z along the axis of Vzz. These counts move charge from anions to cations, so they compare only between sites with like neighbours, and to about 0.03 electron. A positive imbalance makes Vzz more positive, but uneven p orbitals, which aren't counted, often outweigh it.", "The isomer shift is against a source in Pt, from the density at the nucleus by a straight line that is fitted to the measured shifts of 12 sites. It misses those by nearly a fifth of their range, so the shift isn't given as a value."]}, "run_times": {"this_property": ["r²SCAN single point with electric field gradients (14 atoms, 768 k-points): 40 s on 16 vCPUs (Intel Xeon).", "r²SCAN single point with electric field gradients on a coarser k-mesh as a check (14 atoms, 320 k-points): 58 s on 4 vCPUs (Intel Xeon).", "r²SCAN single point (14 atoms, 320 k-points): 56 s on 16 vCPUs (Intel Xeon).", "Together these used 29 vCPU-minutes."]}}